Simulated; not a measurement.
{"formula": "LaAuS", "space_group": "R-3m", "property": "band gap", "method": {"name": "HSE06, without phonons or spin–orbit coupling, but for the values that name the coupling", "program": "dft", "known_error": "In our tests HSE06 closed several narrow gaps, of up to 0.3 eV, and an optical one of 0.75 eV. A zero can also be false where the real crystal has a lower symmetry."}, "notes": ["The calculation keeps the crystal's symmetry, so it could miss a gap that needs orbitals or charges to order, or atoms to pair."], "values": {"band_gap_eV": 0.0, "band_gap_with_spin_orbit_eV": 0.0}, "structure": {"cell": {"a": 4.712, "c": 23.922}, "sites": [["La", "6c", 0, 0, 0.0884], ["Au", "6c", 0, 0, 0.3359], ["S", "6c", 0, 0, 0.2106]], "relaxed_in": "r²SCAN+rVV10", "starting_structure": "a calculated one from the Alexandria database"}, "ground_state": {"method": "r²SCAN+rVV10", "program": "dft", "energy_above_hull_meV_per_atom": 134, "band_gap_eV": 0.0, "band_gap_with_spin_orbit_eV": 0.0, "magnetic_order": "none"}, "notes_on_the_results": {"notes": ["When HSE06 is made self-consistent with spin–orbit coupling, there is still no gap."]}, "run_times": {"this_property": ["HSE06 single point with band energies (6 atoms, 108 k-points, bands at 2 k-points): 33 s on 16 vCPUs (Intel Xeon).", "r²SCAN+SOC single point with band energies (6 atoms, 196 k-points, with a search for the band edges over many further k-points): 12 s on 16 vCPUs (Intel Xeon).", "HSE06+SOC single point with band energies (6 atoms, 108 k-points, bands at 2 k-points): 5.9 min on 16 vCPUs (Intel Xeon).", "r²SCAN single point, 2 runs (6 atoms): 4 s (64 k-points) and 14 s (784 k-points) on 4 vCPUs (Intel Xeon).", "r²SCAN single point with band energies (6 atoms, 338 k-points, bands at 154 k-points): 27 s on 4 vCPUs (Intel Xeon).", "Together these used 1.8 vCPU-hours."]}}